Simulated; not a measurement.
{"formula": "Pd4Pt3", "space_group": "C2/m", "property": "optical response and colour of a metal", "method": {"name": "r²SCAN", "program": "dft", "known_error": "In our tests on 21 metals, its reflectance near 633 nm missed the measured one by 4 percentage points in the median, but by 19 to 28 in copper, TiN and AuAl₂, and in an earlier test by 38 in VN."}, "notes": ["The spectrum is that of independent particles, without local fields or spin–orbit coupling. The free electrons' damping isn't calculated, but taken as 0.1 eV. The transitions between bands are smeared by 0.1 eV, and their lifetimes, which would smooth peaks and dips, are left out.", "A reflectance is a flat surface's at normal incidence, and the colour is that of its mirror reflection in daylight. They and ε are means over polarisations. The film is free-standing and has that mean ε, and the sunlight is AM1.5G. The sphere is far smaller than the wavelength, and a value for a range is a mean over photon energy.", "The lowest plasmon is taken as the first energy at which ε₁ rises through zero with an ε₂ under 2, or under 5 if that zero is sharp."], "structure": {"cell": {"a": 13.246, "b": 2.702, "c": 6.748, "beta": 116.73}, "sites": [["Pd", "4i", 0.0763, 0, 0.7042], ["Pd", "4i", 0.3621, 0, 0.595], ["Pt", "2a", 0, 0, 0], ["Pt", "4i", 0.221, 0, 0.1478]], "relaxed_in": "r²SCAN", "starting_structure": "a calculated one from the Alexandria database"}, "values": {"unscreened_plasma_energy_of_free_electrons_eV": 5.31, "least_unscreened_plasma_energy_over_polarisations_eV": 4.42, "polarisation_of_plasmon_and_onset": "in the direction in which the crystal conducts best", "lowest_plasmon_eV": null, "interband_onset_eV": null, "reflectance_percent": {"450 nm": 68, "550 nm": 74, "633 nm": 76, "650 nm": 76}, "permittivity_at_633_nm": {"ε1": -21, "ε2": 22}, "interband_ε2": {"0.5 eV": 190, "0.75 eV": 89, "1 eV": 59, "1.25 eV": 41, "1.5 eV": 33, "2 eV": 21, "3 eV": 11, "5 eV": 4.6}, "plasmonic_quality_−ε1/ε2_at_633_nm": 0.95, "colour_CIELAB": {"L*": 89, "a*": 0, "b*": 4, "C*": 4}, "sunlight_absorbed_by_an_opaque_piece_percent": 22, "daylight_through_a_10_nm_film_percent": 19, "width_of_hyperbolic_range_eV": 0.0, "absorption_of_a_small_sphere_in_water_um2_per_um3": {"400 to 700 nm": 13, "700 to 1350 nm": 2.3}, "mean_interband_ε2_from_800_to_2500_nm": 70}, "ground_state": {"method": "r²SCAN", "program": "dft", "energy_above_hull_meV_per_atom": 78, "magnetic_order": "none"}, "notes_on_the_results": {"notes": ["The free electrons' plasma energy is 5.31 eV (6.5 along b, 4.8 nearly perpendicular to the bc plane and 4.4 at 6° from c). The plasmon is given for light polarised in the direction in which the crystal conducts best. That polarisation's ε₁ first rises through zero at 8.37 eV, but with an ε₂ of 2.4 that is too damped to count as a plasmon. With such a loss a zero counts only if its width is under a fifth of its energy, and this one's width is 8.03 eV. That polarisation has no plasmon up to 24 eV.", "For light polarised in the direction in which the crystal conducts best, the ε₂ of the transitions between bands is already over 1 at 0.3 eV, the lowest energy that is looked at, so no onset is given.", "At 633 nm, depending on the polarisation, the reflectance runs from 74 to 77%, a contrast of 3 points.", "The absorption of a small sphere of it in water has no strong, clear peak between 0.5 and 5 eV, but rises to 113 μm² per μm³ by 5 eV. The sphere's plasmon needs ε₁ near −3.5 and a small ε₂.", "From 7.53 eV to 8 eV, the highest that is looked at, ε₁ is negative for one polarisation and positive for another. But to count as hyperbolic it has to be larger in size than ε₂ in both, and no such range is 0.05 eV wide. Within that stretch it comes nearest at 7.79 eV, where ε is −0.33 + 2.7i along b and 0.29 + 2.4i nearly perpendicular to the ab plane."]}, "run_times": {"this_property": ["r²SCAN single point with independent-particle optics (7 atoms, 648 k-points, 324-point k-mesh for the optics, 135 bands, k·p interpolation between the k-points): 4.5 min on 4 vCPUs (Intel Xeon)."]}}